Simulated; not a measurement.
{"formula": "Mg6ZnSb", "space_group": "Amm2", "property": "plasma frequency and Fermi velocity", "method": {"name": "r²SCAN", "program": "The DFT code and BoltzTraP2 26.3.1", "known_error": "In our tests on 28 metals, its plasma frequencies missed the measured ones by 13% in the median and were mostly too high, most of all in the magnets Fe and FeSn, at 1.7 and 2.6 times the measured."}, "notes": ["BoltzTraP2 interpolated the bands from 520 irreducible k-points. The sums over the Fermi surface are at 300 K, without spin–orbit coupling. The plasma frequency is Drude's, unscreened. All electrons are taken to have one mean free path λ, which isn't calculated. Correlations that make electrons heavier are left out."], "caution": "The crystal's structure or ground state is in some doubt; see the notes after the results.", "values": {"plasma_frequency_eV": 4.51, "rms_fermi_velocity_1e5_m_per_s": 7.36, "resistivity_times_mean_free_path_1e-16_ohm_m2": 18.8, "lowest_plasma_frequency_eV": 3.77, "highest_plasma_frequency_eV": 5.11, "resistivity_times_mean_free_path_along_best_axis_1e-16_ohm_m2": 15.1, "resistivity_times_mean_free_path_along_worst_axis_1e-16_ohm_m2": 25.4}, "structure": {"cell": {"a": 5.147, "b": 6.131, "c": 10.945}, "sites": [["Mg", "2a", 0, 0, 0], ["Mg", "2b", 0.5, 0, 0.1711], ["Mg", "4d", 0, 0.2508, 0.2463], ["Mg", "4e", 0.5, 0.243, 0.4277], ["Zn", "2a", 0, 0, 0.4662], ["Sb", "2b", 0.5, 0, 0.678]], "relaxed_in": "r²SCAN", "starting_structure": "a calculated one from the Alexandria database"}, "ground_state": {"method": "r²SCAN", "program": "dft", "energy_above_hull_meV_per_atom": 141, "magnetic_order": "none"}, "notes_on_the_results": {"notes": ["The plasma frequency is 5.11 eV along a, 4.54 along c and 3.77 along b, with a root mean square of 4.51. On their own k-mesh, these sums have 0.31 states per eV and atom at the Fermi level.", "The resistivity times λ is 15.1 × 10⁻¹⁶ Ω m² along a, 18.5 along c and 25.4 along b, with a harmonic mean of 18.8.", "The remaining notes are on the crystal's structure and ground state.", "Learned potentials relaxed some other structures of this formula and put them higher, and DFT didn't calculate them, so one may still be lower."]}, "run_times": {"this_property": ["r²SCAN single point with band energies (8 atoms, 256 k-points, bands at 83 k-points): 22 s on 4 vCPUs (AMD EPYC).", "r²SCAN single point with band energies, 4 runs (8 atoms, 256 k-points): from 10 s (bands at 204 k-points) to 17 s (bands at 320 k-points) on 16 vCPUs (AMD EPYC), summing to 56 s.", "BoltzTraP2, band interpolation and Boltzmann transport, 3 runs (8 atoms, 6 bands): from 11 s (520 irreducible k-points) to 12 s (204 irreducible k-points) on 4 vCPUs (Intel Xeon), summing to 35 s.", "Together these used 19 vCPU-minutes."]}}